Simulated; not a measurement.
{"formula": "CoOs2F12", "space_group": "P-1", "property": "electric field gradients and quadrupole couplings", "method": {"name": "r²SCAN+U+rVV10 (U = 2.3 eV on Co)", "program": "dft", "known_error": "These runs use the DFT code's usual PAW data, as the ground state did."}, "notes": ["The gradients are for atoms at rest. Vzz is the tensor's principal value of largest size. A coupling is the size of eQVzz/h, for the isotope's tabulated quadrupole moment Q (Stone, IAEA, INDC(NDS)-0833, 2021). A site's number counts its element's sites in the structure's order.", "Spin–orbit coupling is left out, which can move the gradients at and beside Os. In our tests it moved some heavy elements' by next to nothing, and Bi's in Bi₂Se₃ by over half.", "We haven't compared a gradient at Os with measurement, so the known error doesn't cover it.", "The gradients are those of the magnetic state, whose order, uneven filling of the orbitals or slight distortion can give a site a gradient or an asymmetry that the structure's symmetry forbids. Where it makes a site's atoms differ, the largest is given. An NQR line leaves out the hyperfine field of that order, which would split it.", "The gradient at Os depends on how its open d shell is filled, which spin–orbit coupling, left out here, can change. In our tests on four salts of Fe with nearly degenerate d orbitals, the splittings were mostly 1.6 to 3 times too large.", "The remaining notes are on the crystal's structure and ground state.", "With spin–orbit coupling a gap in r²SCAN+U+rVV10 is usually too narrow, so it needn't be nearer the real one than the gap without.", "The magnetic orders were compared without spin–orbit coupling, which is strong on Os, and can change which is lowest.", "r²SCAN+U+rVV10 can choose the wrong magnetic order, or give one to a crystal that really has none."], "caution": "The crystal's structure or ground state is in some doubt; see the notes after the results.", "structure": {"cell": {"a": 4.933, "b": 5.366, "c": 8.479, "alpha": 74.45, "beta": 89.8, "gamma": 62.81}, "sites": [["Co", "1a", 0, 0, 0], ["Os", "2i", 0.2554, 0.5053, 0.7405], ["F", "2i", 0.0183, 0.2591, 0.1303], ["F", "2i", 0.0275, 0.2611, 0.4461], ["F", "2i", 0.0572, 0.2582, 0.794], ["F", "2i", 0.4451, 0.7386, 0.7071], ["F", "2i", 0.4631, 0.7443, 0.0546], ["F", "2i", 0.4761, 0.7397, 0.3686]], "relaxed_in": "r²SCAN+U+rVV10 (U = 2.3 eV on Co)", "starting_structure": "a guess, made by putting other elements into another crystal's structure, and relaxing or resizing it with learned potentials"}, "values": {"sites": {"Co": {"Vzz_1e21_V_per_m2": 9.41, "asymmetry": 0.11, "isotope": "59Co", "quadrupole_coupling_size_MHz": 95.6, "highest_NQR_line_MHz": 20.5}, "Os": {"Vzz_1e21_V_per_m2": -0.39, "asymmetry": 0.47, "Vzz_axis": "at 49° to its shortest bond (to F)", "isotope": "189Os", "quadrupole_coupling_size_MHz": 8.13, "highest_NQR_line_MHz": 4.21}, "F1": {"Vzz_1e21_V_per_m2": 13.9, "asymmetry": 0.23}, "F2": {"Vzz_1e21_V_per_m2": 15.1, "asymmetry": 0.0}, "F3": {"Vzz_1e21_V_per_m2": 14.2, "asymmetry": 0.21}, "F4": {"Vzz_1e21_V_per_m2": 15.0, "asymmetry": 0.01}, "F5": {"Vzz_1e21_V_per_m2": 13.6, "asymmetry": 0.26}, "F6": {"Vzz_1e21_V_per_m2": 15.1, "asymmetry": 0.02}}}, "ground_state": {"method": "r²SCAN+U+rVV10", "program": "dft", "energy_above_hull_meV_per_atom": 0, "magnetic_order": "antiferromagnetic"}, "notes_on_the_results": {"notes": ["By Löwdin's projections in the DFT code, Os's d orbitals hold 5.36 electrons, and dxy + dx²−y² − (dxz + dyz)/2 − dz² is 0.00, with z along the axis of Vzz. These counts move charge from anions to cations, so they compare only between sites with like neighbours, and to about 0.03 electron. A positive imbalance makes Vzz more positive, but uneven p orbitals, which aren't counted, often outweigh it.", "The remaining notes are on the crystal's structure and ground state.", "The electrons with a U may settle in several states, and this is the lowest that a search found in this cell.", "The ground state's band edges weren't searched for again with spin–orbit coupling, so its gap with that may be too wide.", "The crystal has moments on Os, which has no U, and in our tests on such compounds the gap in r²SCAN+U+rVV10 was typically a third of HSE06's."]}, "run_times": {"this_property": ["r²SCAN+U+rVV10 single point with electric field gradients (30 atoms, 112 k-points, spin-polarised): 51 s on 16 vCPUs (Intel Xeon).", "r²SCAN+U+rVV10 single point (30 atoms, 112 k-points, spin-polarised): 2.4 min on 16 vCPUs (AMD EPYC).", "Together these used 52 vCPU-minutes."]}}